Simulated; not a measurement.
{"formula": "Hf5ZnIn4", "space_group": "P4/mmm", "property": "electric field gradients and quadrupole couplings", "method": {"name": "r²SCAN", "program": "dft", "known_error": "In our tests on 74 crystals, 83 quadrupole couplings of various elements lay typically 10% from the measured ones, and within 25% four times in five, though small ones can be far off."}, "notes": ["The gradients are for atoms at rest. Vzz is the tensor's principal value of largest size. A coupling is the size of eQVzz/h, for the isotope's tabulated quadrupole moment Q (Stone, IAEA, INDC(NDS)-0833, 2021). A site's number counts its element's sites in the structure's order.", "Spin–orbit coupling is left out, which can move the gradients at and beside Hf and In. In our tests it moved some heavy elements' by next to nothing, and Bi's in Bi₂Se₃ by over half."], "caution": "Some of these results are doubtful; see the notes after them.", "values": {"sites": {"Hf1": {"Vzz_1e21_V_per_m2": 15.5, "asymmetry": 0.0, "isotope": "177Hf", "quadrupole_coupling_size_MHz": 1262, "highest_NQR_line_MHz": 270}, "Hf2": {"Vzz_1e21_V_per_m2": 16.0, "asymmetry": 0.0, "isotope": "177Hf", "quadrupole_coupling_size_MHz": 1306, "highest_NQR_line_MHz": 280}, "Hf3": {"Vzz_1e21_V_per_m2": 9.82, "asymmetry": 0.0, "isotope": "177Hf", "quadrupole_coupling_size_MHz": 800, "highest_NQR_line_MHz": 171}, "Zn": {"Vzz_1e21_V_per_m2": -4.02, "asymmetry": 0.0, "isotope": "67Zn", "quadrupole_coupling_size_MHz": 11.8, "highest_NQR_line_MHz": 3.55}, "In1": {"Vzz_1e21_V_per_m2": -14.1, "asymmetry": 0.0, "Vzz_axis": "along c", "isotope": "115In", "quadrupole_coupling_size_MHz": 263, "highest_NQR_line_MHz": 43.8}, "In2": {"Vzz_1e21_V_per_m2": -13.3, "asymmetry": 0.0, "Vzz_axis": "along c", "isotope": "115In", "quadrupole_coupling_size_MHz": 249, "highest_NQR_line_MHz": 41.5}}}, "structure": {"cell": {"a": 3.089, "c": 21.602}, "sites": [["Hf", "1a", 0, 0, 0], ["Hf", "2g", 0, 0, 0.2063], ["Hf", "2g", 0, 0, 0.4138], ["Zn", "1d", 0.5, 0.5, 0.5], ["In", "2h", 0.5, 0.5, 0.1033], ["In", "2h", 0.5, 0.5, 0.3093]], "relaxed_in": "r²SCAN", "starting_structure": "a calculated one from the Alexandria database"}, "ground_state": {"method": "r²SCAN", "program": "dft", "energy_above_hull_meV_per_atom": 19, "magnetic_order": "none"}, "notes_on_the_results": {"notes": ["By Löwdin's projections, In1's p orbital along the axis of Vzz holds 0.96 electrons, and the two across it 0.72 each on average; In2's p orbital along the axis of Vzz holds 0.97 electrons, and the two across it 0.73 each on average. These counts move charge from anions to cations, so they compare only between sites with like neighbours, and to about 0.03 electron. In our tests such counts followed large changes of a gradient, but not always those of about 10%.", "At Hf1, Hf2, Hf3 and Zn, a coarser mesh of k-points may change the gradient by up to a quarter, or by 0.04 × 10²¹ V/m² where it is small."]}, "run_times": {"this_property": ["r²SCAN single point with electric field gradients (10 atoms, 2,028 k-points): 31 s on 16 vCPUs (AMD EPYC).", "r²SCAN single point with electric field gradients (10 atoms, 900 k-points): 50 s on 4 vCPUs (AMD EPYC).", "r²SCAN single point (10 atoms, 512 k-points): 48 s on 4 vCPUs (AMD EPYC).", "Together these used 15 vCPU-minutes."]}}